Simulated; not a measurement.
{"formula": "Sb2Te3", "space_group": "R-3m", "property": "the elastic constants, and the bulk, shear and Young's moduli", "method": {"name": "small strains, starting from the crystal as relaxed in vdW-DF-cx", "program": "VASP 6.6.1", "run_in": "vdW-DF-cx", "as_run": ["VASP strained the relaxed crystal, in vdW-DF-cx."], "in_general": "The cell is strained slightly along each independent direction, its atoms are relaxed, and the elastic constants are read from the stresses, in the ground state's own method and magnetic order. The moduli are Hill's means for a dense polycrystal at 0 K. They say how a perfect crystal gives at first, and nothing of when it yields or breaks. Our DFT code, VASP or ABINIT gives the forces and stresses, and our own scripts fit the constants to them. Outside our DFT code they also relax the atoms, and they correct VASP's stress for its cutoff."}, "notes": ["VASP strained the relaxed crystal, in vdW-DF-cx."], "caution": "Some of these results are doubtful; see the notes after them.", "values": {"bulk_modulus_in_GPa": 39, "shear_modulus_in_GPa": 24, "Young's_modulus_in_GPa": 60}, "structure": {"cell": {"a": 4.285, "c": 30.05}, "sites": [["Sb", "6c", 0, 0, 0.3989], ["Te", "3a", 0, 0, 0], ["Te", "6c", 0, 0, 0.2107]], "relaxed_in": "vdW-DF-cx", "starting_structure": "a measured one from the Crystallography Open Database"}, "notes_on_the_results": {"notes": ["Elastic constants in GPa (atoms relaxed under strains of about 2%, x along a and y in the plane of a and b): C₁₁ = 79.8, C₁₂ = 19.5, C₁₃ = 27.1, C₃₃ = 48.5, C₄₄ = 34.1, C₁₄ = −17.8.", "A polycrystal, by Hill's mean: bulk modulus 38.8 GPa, shear modulus 24.2 GPa, Young's modulus 60.2 GPa, Poisson's ratio 0.24. The crystal is so anisotropic that the mean is only a rough guide, since Reuss's and Voigt's bounds put the shear modulus between 19.9 and 28.6 GPa.", "A strain moves atoms by up to 0.09 Å, so a constant may depend on the strain's size."]}, "run_times": {"this_calculation": ["The learned potential PET-OMat, finite-difference Hessian to precondition DFT's relaxation, 5 runs (5 atoms): 7 to 8 s each on 4 vCPUs (AMD EPYC), summing to 37 s.", "VASP, vdW-DF-cx relaxation in a fixed cell for the elastic constants, 5 runs (5 atoms, 16×16×16 k-mesh): from 11 min (3 steps) to 64 min (4 steps) on 16 vCPUs, summing to 3.9 h.", "VASP, vdW-DF-cx single point for the elastic constants (5 atoms, 16×16×16 k-mesh): 3.5 min on 16 vCPUs (AMD EPYC).", "Together these used 63 vCPU-hours."]}}